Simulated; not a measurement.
{"formula": "C15H14BrNO4", "space_group": "P1", "property": "band gap", "method": {"name": "HSE06, without phonons or spin–orbit coupling, but for the values that name the coupling", "program": "dft", "known_error": "In our tests on crystals of molecules or rare-gas atoms, HSE06's gap was 2 to 4.6 eV narrower than our G₀W₀'s and 3.8 narrower than one measured band gap, though 0.3 above one edge of absorption."}, "notes": ["Coordinates of k are in the reciprocal axes of the conventional cell."], "structure": {"cell": {"a": 6.172, "b": 7.47, "c": 8.001, "alpha": 93.6, "beta": 107.5, "gamma": 108.41}, "sites": [["C", "1a", 0, 0, 0], ["C", "1a", 0.0008, 0.1768, 0.9111], ["C", "1a", 0.1517, 0.1911, 0.3044], ["C", "1a", 0.179, 0.358, 0.0458], ["C", "1a", 0.2537, 0.0032, 0.0079], ["C", "1a", 0.2595, 0.0571, 0.8303], ["C", "1a", 0.3211, 0.3024, 0.2128], ["C", "1a", 0.445, 0.1706, 0.1574], ["C", "1a", 0.4919, 0.6335, 0.6378], ["C", "1a", 0.5608, 0.7748, 0.5392], ["C", "1a", 0.6091, 0.5017, 0.6713], ["C", "1a", 0.7494, 0.7825, 0.4772], ["C", "1a", 0.7999, 0.5128, 0.6089], ["C", "1a", 0.8125, 0.8805, 0.2168], ["C", "1a", 0.8722, 0.6545, 0.5122], ["H", "1a", 0.059, 0.2775, 0.3486], ["H", "1a", 0.2527, 0.1466, 0.4215], ["H", "1a", 0.2839, 0.8682, 0.0216], ["H", "1a", 0.3015, 0.4482, 0.9864], ["H", "1a", 0.3485, 0.6293, 0.691], ["H", "1a", 0.456, 0.4303, 0.3034], ["H", "1a", 0.4729, 0.8797, 0.5142], ["H", "1a", 0.5244, 0.1134, 0.2734], ["H", "1a", 0.5531, 0.3912, 0.7466], ["H", "1a", 0.5933, 0.2511, 0.1137], ["H", "1a", 0.8213, 0.1818, 0.8455], ["H", "1a", 0.8931, 0.4108, 0.6348], ["H", "1a", 0.8553, 0.871, 0.9172], ["H", "1a", 1.0203, 0.6657, 0.4626], ["O", "1a", 0.1044, 0.1528, 0.774], ["O", "1a", 0.3822, 0.0315, 0.7458], ["O", "1a", 0.6697, 0.7305, 0.1211], ["O", "1a", 0.8286, 0.9309, 0.389], ["N", "1a", 0.9734, 0.0224, 0.1731], ["Br", "1a", 0.0057, 0.5208, 0.102]], "relaxed_in": "r²SCAN+rVV10", "starting_structure": "a measured one from the Crystallography Open Database"}, "values": {"band_gap_eV": 5.61, "gap_type": "indirect, but nearly direct", "valence_top_at": "zone-boundary point k = (0.5, −0.5, 0)", "conduction_bottom_at": "zone-boundary point k = (−0.5, 0.5, 0.5)", "least_direct_gap_eV": 5.62, "least_direct_gap_at": "zone-boundary point k = (−0.5, 0.5, 0.5)", "band_gap_with_spin_orbit_eV": 5.61}, "ground_state": {"method": "r²SCAN+rVV10", "program": "dft", "energy_above_hull_meV_per_atom": 239, "band_gap_eV": 4.54, "magnetic_order": "none"}, "notes_on_the_results": {"notes": ["Spin–orbit coupling doesn't change the gap in r²SCAN on this structure, and so is taken not to change HSE06's."]}, "run_times": {"this_property": ["HSE06 single point with band energies (35 atoms, 18 k-points, bands at 7 k-points): 30 s on 16 vCPUs (Intel Xeon).", "r²SCAN single point, 2 runs (35 atoms): 8 s (36 k-points) and 33 s (120 k-points) on 16 vCPUs.", "r²SCAN single point with band energies, 2 runs (35 atoms, 36 k-points): 9 s (bands at 61 k-points) and 31 s (bands at 146 k-points) on 16 vCPUs.", "r²SCAN+SOC single point with band energies (35 atoms, 36 k-points, with a search for the band edges over many further k-points): 2.0 min on 16 vCPUs (Intel Xeon).", "Together these used 62 vCPU-minutes.", "Of these, the runs added for a study of the band edges with spin–orbit coupling (methods run: r²SCAN, r²SCAN+SOC) used 54 vCPU-minutes.", "A calculation may also rest on runs that weren't added for it."]}}